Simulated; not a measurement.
{"formula": "BiInSe3", "space_group": "R3m", "property": "point defect", "of": {"defect": "Se on Bi's site"}, "method": {"name": "r²SCAN+rVV10 supercell at one k-point, searched from several starting structures in PBEsol, corrected for its size, and set against HSE06's band edges", "program": "VASP 6.6.1, with our DFT code for the band edges and the permittivity, and pydefect 0.10.1 for the correction", "known_error": "This sort of defect wasn't checked systematically, but donors' levels deeper than 0.1 eV were 0.4 eV from measured ones on average, and anion vacancies' 0.6 eV; formation energies were 0.5 eV off for Schottky and Frenkel pairs, nearly all in halides, and a like calculation of neutral oxygen vacancies was 0.8 eV off."}, "notes": ["Charges from +1 to −3 were calculated, in a supercell of 50 atoms whose images lie 10.7 Å apart. There, at one mean-value k-point, away from Γ, VASP relaxed 19 defect structures with PBEsol, and then, with r²SCAN+rVV10, the best at each charge that the defect held. A relaxation stops, often at its first step in the second functional, once it is predicted to gain under 4 meV more in the first or 8 meV in the second, and that gain is counted. One that runs out of steps may have up to 50 meV left. The size correction (after Kumagai and Oba) uses a static permittivity of 13 to 53 by axis.", "The remaining notes are on the crystal's structure and ground state.", "The ground state's two gaps alone don't show whether spin–orbit coupling has inverted the bands.", "Without spin–orbit coupling, the gap in r²SCAN+rVV10 of a compound of Pb, Bi or Po can be far wider than the real one, as it is in PbTe and Bi₂Te₃.", "With spin–orbit coupling a gap in r²SCAN+rVV10 is usually too narrow, unless the bands are inverted, so it needn't be nearer the real one than the gap without."], "caution": "Some of these results are doubtful; see the notes after them.", "values": {"host_band_gap_eV": 1.22, "stable_charges": [1, -1, -3], "transition_levels": [{"charges": "+1/-1", "above_valence_band_eV": 0.5, "below_conduction_band_eV": 0.72}, {"charges": "-1/-3", "above_valence_band_eV": 0.94, "below_conduction_band_eV": 0.28}], "formation_energy_with_fermi_level_at_valence_band_top_eV": {"+1": 0.47, "0": 1.09, "-1": 1.47, "-2": 2.69, "-3": 3.34}, "formation_energy_with_fermi_level_in_mid_gap_eV": 0.86, "growth_for_these_energies": {"favours_the_defect": "most", "chemical_potentials_from_elements_at_0_K_eV": {"Se": 0.0, "Bi": -1.1}, "in_equilibrium_with": ["elemental Se", "solid In₂Se₃ (structure by analogy)"]}, "opposite_growth": {"chemical_potentials_from_elements_at_0_K_eV": {"Se": -0.62, "Bi": -0.17}, "in_equilibrium_with": ["solid Bi₂Se₃ from the Materials Project", "solid BiIn₂Se₄ (structure by analogy)"], "adds_to_formation_energy_eV": 1.55}, "capture_of_a_carrier": {"charge_before": 0, "captures": "hole", "zero_phonon_line_eV": 0.62, "relaxation_energy_eV": 0.49, "mean_phonon_energy_meV": 9, "huang_rhys_factor": 53.7, "classical_barrier_to_nonradiative_capture_eV": 0.01, "emission_peak_if_radiative_eV": null, "emission_width_at_300_K_eV": null}}, "structure": {"cell": {"a": 4.046, "c": 28.743}, "sites": [["Bi", "3a", 0, 0, 0], ["In", "3a", 0, 0, 0.2021], ["Se", "3a", 0, 0, 0.3886], ["Se", "3a", 0, 0, 0.5968], ["Se", "3a", 0, 0, 0.8232]], "relaxed_in": "r²SCAN+rVV10", "starting_structure": "a calculated one from the Materials Project"}, "ground_state": {"method": "r²SCAN+rVV10", "program": "our DFT code", "energy_above_hull_meV_per_atom": 4, "magnetic_order": "none"}, "notes_on_the_results": {"notes": ["Aligned by the mean electrostatic potential, HSE06's valence-band top lies 0.16 eV below r²SCAN+rVV10's, and its conduction-band bottom 0.03 eV above r²SCAN+rVV10's, whose gap is 1.03 eV with the supercell's settings. These values leave out spin–orbit coupling, which narrows the ground state's gap by 0.51 eV. Unless it is said below, a deep level stays put while those edges move, so its depth changes by that edge's shift.", "The level (+1/−1) takes more than one electron at once (negative U), and there the charge 0 lies 0.12 eV higher. The level (−1/−3) takes more than one electron at once (negative U), and there the charge −2 lies 0.28 eV higher.", "At a charge of +1, it has 6 Se at 2.52 to 2.97 Å, where Bi had 6 Se at 2.82 to 3.08 Å. At a charge of −1, it has 3 Se at 2.50 to 2.60 Å, where Bi had 6 Se at 2.82 to 3.08 Å (of which 3 Se are now 4.13 Å away), and lies 1.4 Å off the site. At a charge of −3, it has 2 Se at 2.48 to 2.72 Å and 1 Bi at 2.78 Å, where Bi had 6 Se at 2.82 to 3.08 Å (of which 4 Se are now 3.35 to 4.56 Å away), and lies 1.6 Å off the site, and one Se atom has moved 0.9 Å away from the defect's site.", "These energies put the crystal 4 meV per atom above its competing phases of other formulas, which is within the functional's error, so it is taken as level with them, which narrows the chemical potentials' range or fixes them.", "At a charge of 0 the defect can capture a hole from the valence-band top, which frees 0.62 eV. The atoms then move, by 6.2 amu^½ Å in mass-weighted distance, and give 0.49 eV to phonons, so the emission peaks at 0.13 eV. Of that relaxation, 0.07 eV is the correction for the cell's size, mostly for the ions' polarisation beyond it. The motion and its forces are only those within the cell. By the forces that set off that motion, the phonons' mean energy is 9 meV, and so the Huang–Rhys factor is 54. That makes the band 0.16 eV wide at half its height in the cold, and 0.38 eV at 300 K. The two states' parabolas cross 0.01 eV up, which is the classical barrier to capture without light. Any error in HSE06's gap passes into these energies. This capture is at the level (+1/0), 0.62 eV above the valence-band top and 0.60 eV below the conduction-band bottom. That isn't among the levels above, since the state at a charge of 0 misses being stable by 0.12 eV where it comes nearest. In that state, with one unpaired electron and 72% of the atoms' spin on two Se, it has 5 Se at 2.48 to 3.18 Å, where Bi had 6 Se at 2.82 to 3.08 Å (of which 1 Se is now 3.07 Å away). Stiff modes rule the phonons' mean energy, so the Huang–Rhys factor is a lower bound. By these energies so much of what the capture frees goes to phonons that it would hardly give light, so its peak and width are only for information. In our tests in GaN, this method's emission peaks were 0.15 to 0.9 eV too low.", "That near the conduction-band bottom, and at so high a charge, (−1/−3) may not lie in the gap at all, given the error of the correction for the cell's size.", "With the Fermi level less than 0.11 eV below the conduction-band bottom its energy is below zero, so it would form until it had pushed the Fermi level back.", "Places off the site weren't searched at a charge of +1, and so small an ion may lie lower at one. Only the nearest neighbours are listed, so longer bonds may be left out."]}, "run_times": {"this_property": ["Our DFT code, r²SCAN single point, 2 runs (5 atoms): 8 s (100 k-points) and 16 s (392 k-points) on 4 vCPUs (AMD EPYC).", "Our DFT code, r²SCAN single point with band energies, 3 runs (5 atoms): from 7 s (144 k-points, bands at 4 k-points) to 13 s (100 k-points, bands at 33 k-points) on 4 vCPUs (AMD EPYC), summing to 32 s.", "Our DFT code, HSE06 single point with band energies (5 atoms, 121 k-points, bands at 7 k-points): 2.3 min on 16 vCPUs (AMD EPYC).", "Our DFT code, r²SCAN DFPT Γ-point phonons, permittivity and Born charges with their ground state (5 atoms, 200 k-points, further k-points of its own for the field's response): 36 s on 16 vCPUs (AMD EPYC).", "pydefect, finite-size charge corrections, 22 runs: 1 to 3 s each on 4 vCPUs (AMD EPYC), summing to 41 s.", "Its runs, timed or not, include those on the perfect crystal, and any on an element, but not those behind its hull of competing phases."]}}